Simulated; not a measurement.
{"formula": "SrRh2SnSb", "space_group": "P4/nmm", "property": "Bader charges", "method": {"name": "r²SCAN, with Bader's analysis of the density", "program": "our DFT code", "known_error": "In our tests on over 100 crystals, our DFT code's and VASP's mean charges of an element differed by 0.01 e in the median, and by about 0.3 e at most, in perchlorates, where our DFT code's match a calculation with all the electrons."}, "notes": ["Sites are numbered by element in the order of the structure's list, and are given only where an element's atoms differ by 0.05 e or more.", "A Bader charge is not an oxidation state: in a salt it's usually smaller, and in an alloy it also counts how the atoms share the space.", "Our own script averages the atoms' charges, and gives any maximum of the density on a bond between two like atoms of a non-metal or metalloid to those atoms.", "Electrons between the atoms, as in an electride, count as an atom's unless the density has a maximum there.", "The values leave out spin–orbit coupling."], "values": {"mean_charges_e": {"Sr": 1.42, "Rh": -0.87, "Sn": 0.21, "Sb": 0.11}, "charges_of_unlike_sites_e": {"Rh1": -0.79, "Rh2": -0.95}, "mean_basin_volumes_Å3": {"Sr": 18.8, "Rh": 23.1, "Sn": 22.9, "Sb": 23.3}}, "structure": {"origin_choice": 2, "cell": {"a": 4.612, "c": 10.463}, "sites": [["Sr", "2c", 0.25, 0.25, 0.2479], ["Rh", "2a", 0.75, 0.25, 0], ["Rh", "2c", 0.25, 0.25, 0.6202], ["Sn", "2c", 0.25, 0.25, 0.8746], ["Sb", "2b", 0.75, 0.25, 0.5]], "relaxed_in": "r²SCAN", "starting_structure": "a calculated one from the Open Quantum Materials Database"}, "ground_state": {"method": "r²SCAN", "program": "our DFT code", "energy_above_hull_meV_per_atom": 39, "magnetic_order": "none"}, "notes_on_the_results": {"notes": ["The remaining notes are on the crystal's structure and ground state.", "The crystal lies 39 meV per atom above another structure of this formula, one from OQMD in space group P4/nmm too but with its atoms arranged differently."]}, "run_times": {"this_property": ["Our DFT code, r²SCAN single point with Bader charges (10 atoms, 384 k-points): 54 s on 4 vCPUs (Intel Xeon)."]}}